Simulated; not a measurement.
{"formula": "PtAg3Au12", "space_group": "P4/mmm", "property": "relaxed structure and formation energy", "method": {"name": "r²SCAN", "program": "dft", "known_error": "On alloys and other crystals with few anions or none in our tests, it missed measured formation enthalpies by 0.05 eV per atom and volumes by 1.5% on average. Its competing phases and elements may have used any of our builds. Put on one zero, their energies agreed within 0.13 meV per atom in nine of ten, but about one magnetic run in fifty ended in another state."}, "notes": ["A learned potential took the relaxation's first steps, and DFT finished it. No distortion of lower symmetry was looked for, except any that an order of spins or orbitals brings, so the crystal may be unstable against one.", "The values with spin–orbit coupling rest on a further run, with no atom moved. All the others leave it out.", "The hull is built from a list of measured and predicted phases of these elements, in the same method. Most of those were relaxed by a learned potential and then loosely by DFT, which in a few left the potential's cell as it was.", "In our tests the cohesive energies of 22 transition metals missed by 0.4 eV per atom on average, and a compound carries its elements' errors in proportion.", "The states at the Fermi level are averaged over about 0.1 eV.", "A label such as Ag1 counts that element's sites, in the structure's order.", "The formation energy is relative to fcc Pt, fcc Ag and fcc Au.", "Our list of phases has no other structure of this formula, so none was compared."], "values": {"formation_energy_eV_per_atom": -0.037, "energy_above_hull_meV_per_atom": 9, "cohesive_energy_eV_per_atom": 3.5, "band_gap_eV": 0.0, "states_at_fermi_level_per_eV_per_atom": 0.26, "unenhanced_sommerfeld_coefficient_mJ_per_K2_per_mol_of_atoms": 0.6, "density_g_per_cm3": 17.29, "volume_Å3_per_atom": 17.3, "magnetic_order": "none", "formation_energy_with_spin_orbit_eV_per_atom": -0.035, "band_gap_with_spin_orbit_eV": 0.0, "states_at_fermi_level_with_spin_orbit_per_eV_per_atom": 0.28, "dimensions_of_bonding": 3, "is_polar": false, "nearest_neighbours_Å": {"Au–Au": 2.87, "Pt–Au": 2.87, "Ag–Au": 2.9}, "neighbours": {"Pt": "12 Au (8 at 2.87 and 4 at 2.91 Å) [cuboctahedron]", "Ag1 and Ag2": "12 Au at 2.90 to 2.92 Å [cuboctahedron]", "Au1": "8 Au at 2.87 Å and 4 Pt at 2.91 Å [cuboctahedron]", "Au2, Au3 and Au5": "4 Ag at 2.91 to 2.92 Å and 8 Au at 2.91 Å [cuboctahedron]", "Au4": "2 Pt at 2.87 Å, 8 Au (2 at 2.87 and 6 at 2.91 Å) and 2 Ag at 2.90 Å [cuboctahedron]"}, "lowest_mixture_of_other_formulas": [{"formula": "AgAu3", "space_group": "Pm-3m", "share_of_atoms": 0.6, "formation_energy_eV_per_atom": -0.06, "structure_is_from": "the Materials Project"}, {"formula": "AgAu8", "space_group": "I4/mmm", "share_of_atoms": 0.338, "formation_energy_eV_per_atom": -0.028, "structure_is_from": "Alexandria"}, {"formula": "Pt", "share_of_atoms": 0.062}], "energy_above_that_mixture_meV_per_atom": 9}, "structure": {"cell": {"a": 4.112, "c": 16.375}, "sites": [["Pt", "1a", 0, 0, 0], ["Ag", "1b", 0, 0, 0.5], ["Ag", "2g", 0, 0, 0.2475], ["Au", "1c", 0.5, 0.5, 0], ["Au", "1d", 0.5, 0.5, 0.5], ["Au", "2h", 0.5, 0.5, 0.2484], ["Au", "4i", 0, 0.5, 0.1227], ["Au", "4i", 0, 0.5, 0.374]], "relaxed_in": "r²SCAN", "before_relaxation": {"source": "a calculated one from the Alexandria database", "space_group": "P4/mmm", "cell": {"a": 4.115, "c": 16.821}, "sites": [["Pt", "1a", 0, 0, 0], ["Ag", "1b", 0, 0, 0.5], ["Ag", "2g", 0, 0, 0.2473], ["Au", "1c", 0.5, 0.5, 0], ["Au", "1d", 0.5, 0.5, 0.5], ["Au", "2h", 0.5, 0.5, 0.2481], ["Au", "4i", 0, 0.5, 0.1223], ["Au", "4i", 0, 0.5, 0.3739]]}}, "notes_on_the_results": {"notes": ["No lower state came from starting with parallel spins."]}, "run_times": {"relaxation_and_ground_state": ["The learned potential PET-MAD, first guess at the structure, which DFT may not use (16 atoms): 18 s on 4 vCPUs (AMD EPYC).", "r²SCAN single point, 4 runs (16 atoms): from 19 s (144 k-points, light settings) to 30 s (144 k-points, spin-polarised, light settings) on 4 vCPUs, summing to 98 s.", "r²SCAN single point (16 atoms, 768 k-points): 58 s on 16 vCPUs (Intel Xeon).", "r²SCAN relaxation, 2 runs (16 atoms): 10 s (243 k-points, 6 steps) and 24 s (768 k-points, 5 steps) on 16 vCPUs (AMD EPYC).", "r²SCAN single point with band energies (16 atoms, 196 k-points, bands at 103 k-points): 14 s on 16 vCPUs (AMD EPYC).", "r²SCAN single point with density of states (16 atoms, 98 k-points, 784-point k-mesh for the density of states): 39 s on 16 vCPUs (Intel Xeon).", "r²SCAN+SOC single point with density of states (16 atoms, 98 k-points, 784-point k-mesh for the density of states): 42 s on 16 vCPUs (AMD EPYC).", "Together these used 58 vCPU-minutes."]}}